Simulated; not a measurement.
{"formula": "Ca2Mn2Si4O11(OH)4·2H2O", "space_group": "C2", "property": "band gap", "method": {"name": "HSE06, without phonons or spin–orbit coupling", "program": "dft", "known_error": "In our tests on 44 magnetic insulators of 3d metals, HSE06 missed the measured gap, mostly an edge of absorption, by 0.7 eV on average, and was usually too wide."}, "notes": ["The least direct gap is taken within one spin.", "Excitations within a partly filled d shell can absorb light far below this gap.", "Coordinates of k are in the reciprocal axes of the conventional cell.", "The remaining notes are on the crystal's structure and ground state.", "r²SCAN+U can choose the wrong magnetic order, or give one to a crystal that really has none."], "caution": "The crystal's structure or ground state is in some doubt; see the notes after the results.", "values": {"band_gap_eV": 3.18, "gap_type": "indirect, but nearly direct", "valence_top_at": "zone-boundary point k = (0, 0, 0.5)", "conduction_bottom_at": "zone-boundary point k = (1, 0, −0.5)", "least_direct_gap_eV": 3.19, "least_direct_gap_at": "Γ", "sizes_of_the_largest_moments_within_atomic_spheres_μB": {"Mn": 3.36}}, "structure": {"cell": {"a": 9.089, "b": 6.194, "c": 11.987, "beta": 90.89}, "sites": [["Ca", "4c", 0.2006, 0, 0.7538], ["Mn", "4c", 0.2489, 0.7571, 0.4984], ["H", "4c", 0.1148, 0.01, 0.3747], ["H", "4c", 0.0869, 0.8563, 0.1875], ["H", "4c", 0.1283, 0.095, 0.1743], ["H", "4c", 0.2199, 0.253, 0.9817], ["Si", "4c", 0.0348, 0.5069, 0.6522], ["Si", "4c", 0.1054, 0.5244, 0.8951], ["O", "2a", 0, 0.5618, 0], ["O", "4c", 0.0088, 0.5161, 0.2124], ["O", "4c", 0.0601, -0.0026, 0.2148], ["O", "4c", 0.1273, 0.5027, 0.4046], ["O", "4c", 0.1282, 0.7249, 0.629], ["O", "4c", 0.1393, 0.009, 0.4541], ["O", "4c", 0.1324, 0.2906, 0.6347], ["O", "4c", 0.1853, 0.2844, 0.9035], ["O", "4c", 0.2237, 0.7144, 0.8852]], "relaxed_in": "r²SCAN+U (U = 1.7 eV on Mn)", "starting_structure": "a calculated one from the Materials Project"}, "ground_state": {"method": "r²SCAN+U", "program": "dft", "energy_above_hull_meV_per_atom": 15, "band_gap_eV": 1.59, "magnetic_order": "ferromagnetic", "kind_of_order_is_decided_in_this_method": false}, "notes_on_the_results": {"notes": ["Both edges belong to the majority spin.", "The remaining notes are on the crystal's structure and ground state.", "The magnetic order is undecided, since the lowest states are too close to rank with confidence.", "The gap depends on the order: in r²SCAN+U and on the same k-points, another state, with opposed spins and no net moment, has a gap that is 0.15 eV wider."]}, "run_times": {"this_property": ["HSE06 single point with band energies (33 atoms, 30 k-points, bands at 5 k-points, spin-polarised): 2.1 min on 16 vCPUs (AMD EPYC)."]}}